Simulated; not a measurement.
{"title": "On bare bixbyite In₂O₃(111), one In atom takes 2 CF₃COO", "sort": "removal by an acid", "process": "A model of a step in thermal atomic layer etching. Materials and reagents are varied systematically, so this pair needn't be a known or workable etch.", "surface": "bare bixbyite In₂O₃(111). The reacting atom is one of the top In atoms, chosen for its low coordination. It starts with 5 O as neighbours.", "notation": "Each energy is that of its equation's right side less the left, so it's negative where energy is released. What isn't in square brackets is a gas.", "series": [{"series": "On oxides, a metal atom takes 2 CF₃COO", "what_changes": "the surface", "here": "bare bixbyite In₂O₃(111)"}, {"series": "On the (111) face of a bixbyite oxide, a metal atom takes 2 CF₃COO", "what_changes": "the compound", "here": "In₂O₃"}, {"series": "On bare bixbyite In₂O₃(111), one In atom takes 2 of an anionic ligand", "what_changes": "the ligand", "here": "CF₃COO"}, {"series": "On bare bixbyite In₂O₃(111), one In atom takes one CF₃COO after another", "what_changes": "their number", "here": 2}], "method": {"slab": "The slab was cut from the bulk crystal, with 3 trilayers, of which the lowest is held. Its back is bare and relaxed. For this record DFT relaxed all but the 40 held atoms of the slab's 120 (In₄₈O₇₂), in a periodic cell of 14.32 by 14.32 Å at 120° (1.78 nm²) that is 27.5 Å high.", "dft": "Plane-wave PAW DFT in our DFT code, with a cutoff of 570 eV (around which the plane waves fade out), the Γ point alone, Gaussian smearing of 0.02 eV and a dipole correction. Each gas is one molecule in a box, at the same cutoff. Structures were converged on r²SCAN+rVV10's own forces, to 0.03 eV/Å unless a doubt says otherwise, by our optimiser, in which a learned potential only chooses the next point. Each energy is then a single point with a search for lower electronic states, magnetic ones included. The values in HSE06-D3(BJ), rev-vdW-DF2, RPBE and ωB97M-V are such single points on r²SCAN+rVV10's structures, and not those methods' own minima or saddles. RPBE has no dispersion term, so can put a state that dispersion binds, as it does a large adsorbed molecule, far too high.", "search": "Each changed surface was searched with the potential PET-MAD-S 1.6, learned from r²SCAN without spin, with D3(BJ) added, in 480 relaxations from random starts, short hot dynamics, ligands placed anew, hops of anions and hops of protons. Only forms in which every ligand is whole and bonded to the reacting atom, and no other metal atom has moved by over 1.6 Å, were counted. Those counts include a deeper search, from new starts and with more moves of anions, for the surface with 1 CF₃COO on its In atom and 1 H on its O atoms and the surface with 2 CF₃COO on its In atom and 2 H on its O atoms. For the surface with 2 CF₃COO on its In atom and 2 H on its O atoms, DFT also relaxed a form that was found from another start. More starts were then made from these states' forms and their relatives' (with other ligands, or more or fewer, on this slab or a like one), and most were first relaxed and ranked with a second learned potential. Such a start led DFT to the given form of [the surface with 2 CF₃COO on its In atom and 2 H on its O atoms]. This record's counts and times leave out that ranking, and the starts that weren't kept. Molecules' shapes and spins were searched with the learned potential OrbMol-v2. DFT relaxed the lowest one or few of each, and its own lowest is given. A lower form may exist."}, "known_errors": ["This sort missed our check against whether acetylacetone etches oxide powders continuously, a little or not at all, which tests only an order. Over 9 cases, the energy of an atom's whole removal from one flat face in r²SCAN+rVV10 put 7 of 20 like pairs (35%) in the measured order, where the mark was 75% and chance gives 50%. So these energies alone don't tell which oxides an acid etches. No other acid was tested. Split afterwards, 4 of 6 pairs of one valence were right, but only 3 of the other 14. The likely reason is that these energies lack the entropy of the gas that is used up, and so favour a metal that takes more ligands.", "A search with twice the effort and another seed led DFT to a form of one of the changed surfaces over 0.1 eV lower in 11 of 46 repeated cases (by up to 1.33 eV). Those repeats were made without any deeper search. On halides, slabs with 1.5 to 2.1 times the atoms changed 12 cases' energies by 0.076 eV on average (2.1% of their mean size), and by at most 0.22. VASP, on the same structures and where it found the same total moments, changed 26 cases' energies by 0.035 eV on average (1.3% of their mean size), and by at most 0.18. A finer k-mesh changed 24 cases' energies by 0.007 eV on average (0.2% of their mean size), and by at most 0.08.", "With two or more ligands on the atom, one search alone can miss a far lower form. ", "Molecules and crystals passed our check of the changes between like cases, against measured or tabulated enthalpies, which include the vibrations that these energies lack. r²SCAN+rVV10's mean errors, with their shares of the enthalpies' mean size, were 0.17 eV (5%) for 19 sublimations of halides, 0.10 eV (9%) for 13 gaseous dimers and adducts, 0.31 eV (33%) for 9 gas reactions that each exchange two to four F for Cl (half of it from InF₃ alone) and 0.33 eV (35%) for 4 reactions that form gaseous acetylacetonates. In the first two groups its values mostly lie above the enthalpies. On r²SCAN+rVV10's structures the four shares were 4, 8, 50 and 52% in HSE06-D3(BJ); 11, 10, 39 and 46% in rev-vdW-DF2; 43, 42, 41 and 53% in RPBE; 4, 5, 35 and 24% in ωB97M-V.", "Energies are electronic ones, extrapolated to no smearing, with no zero-point, thermal or entropy terms and no spin–orbit coupling. They hold for this slab and coverage, and the slab's size wasn't varied for this case.", "These are differences between minima. No barrier was calculated, nor any decomposition of the ligands, and each gas is the one written molecule, though some would condense or form larger ones."], "values": [{"quantity": "energy to take up the last ligand from its acid", "definition": "[the surface with 1 CF₃COO on its In atom and 1 H on its O atoms] + CF₃COOH → [the surface with 2 CF₃COO on its In atom and 2 H on its O atoms]", "eV": {"r²SCAN+rVV10": -1.68, "HSE06-D3(BJ)": -1.43, "rev-vdW-DF2": -1.25, "RPBE": -0.19, "ωB97M-V": -1.74}, "agreement": "The 4 methods with dispersion agree on the sign, and span 0.49 eV, or 29% of r²SCAN+rVV10's value. RPBE, without dispersion, has the same sign as r²SCAN+rVV10."}], "notes": ["In the search for the surface with 1 CF₃COO on its In atom and 1 H on its O atoms, the learned potential met a form 0.42 eV below its own lowest, in which a ligand was no longer bonded to the reacting atom, and which DFT didn't calculate. That form was passed over, so the state may be metastable.", "In the search for the surface with 2 CF₃COO on its In atom and 2 H on its O atoms, the learned potential met a form 1.05 eV below the given one, in which a ligand was no longer bonded to the reacting atom, and which DFT didn't calculate. That form was passed over, so the state may be metastable.", "With 2 CF₃COO, 1 of the surface's own O has changed site. That state's energy includes this, on which the methods can differ much."], "states": {"about": "All of these are r²SCAN+rVV10's, unless a key names another method. An atom's number is its place in the cell, and a bonded neighbour is any atom within about 1.3 times the sum of the covalent radii. A slab's gap and edges are those of the whole thin slab at its k-points, surface states and underside included, so they aren't the material's own. The dipole is the whole cell's, and is positive where its positive end is on top. Numbers differ from state to state. Positions are those of the reacting atom, its ligands and their bonded neighbours, or of the atoms around a vacancy, with the vacuum along +z.", "each": [{"state": "the starting surface", "formula": "In₄₈O₇₂", "bonded_neighbours_Å": {"In107": "O116 2.10, O78 2.13, O109 2.13, O110 2.15, O89 2.30"}, "bonds_that_tie_it_to_the_surface_Å": {"In107": [2.1, 2.13, 2.13, 2.15, 2.3]}, "bader_charges_e": {"In107": 1.91}, "gap_eV": {"r²SCAN+rVV10": 1.42, "HSE06-D3(BJ)": 2.39}, "band_edges_from_the_vacuum_eV": {"r²SCAN+rVV10": {"highest_filled": -6.51, "lowest_empty": -5.09}, "HSE06-D3(BJ)": {"highest_filled": -7.19, "lowest_empty": -4.8}}, "dipole_e_Å": 0.0, "positions_Å": "O78 5.51 3.12 10.99; O89 3.23 4.23 12.35; In107 5.17 3.21 13.09; O109 6.97 2.15 13.48; O110 5.53 5.29 13.48; O116 3.66 1.83 13.58"}, {"state": "the surface with 1 CF₃COO on its In atom and 1 H on its O atoms", "formula": "In₄₈C₂HO₇₄F₃", "other_starts_relaxed_by_dft_lie_higher_by_eV": [0.01, 0.14], "bonded_neighbours_Å": {"In107": "O116 2.10, O109 2.15, O110 2.15, O78 2.21, O89 2.33, O122 2.36", "H121": "O119 0.96"}, "bonds_that_tie_it_to_the_surface_Å": {"In107": [2.1, 2.15, 2.15, 2.21, 2.33]}, "ligands'_bonds_to_metal_atoms_Å": ["CF₃COO: O122–In107 2.36, O128–In105 2.20"], "rise_from_its_starting_place_Å": 0.11, "bader_charges_e": {"In107": 1.98, "O122": -1.23, "O128": -1.26, "sum over the ligands": -0.79}, "gap_eV": {"r²SCAN+rVV10": 1.47, "HSE06-D3(BJ)": 2.46}, "dipole_e_Å": -0.19}, {"state": "the surface with 2 CF₃COO on its In atom and 2 H on its O atoms", "formula": "In₄₈C₄H₂O₇₆F₆", "other_starts_relaxed_by_dft_lie_higher_by_eV": [0.22, 0.52, 0.52], "bonded_neighbours_Å": {"In107": "O110 2.07, O109 2.10, O78 2.16, O89 2.25, O123 2.29, O130 2.40", "H121": "O116 0.96", "H122": "O119 0.96"}, "bonds_that_tie_it_to_the_surface_Å": {"In107": [2.07, 2.1, 2.16, 2.25]}, "ligands'_bonds_to_metal_atoms_Å": ["CF₃COO: O123–In107 2.29, O129–In102 2.22", "CF₃COO: O130–In93 2.33, O130–In107 2.40, O136–In105 2.25"], "rise_from_its_starting_place_Å": 0.07, "bader_charges_e": {"In107": 1.97, "O123": -1.24, "O129": -1.25, "O130": -1.3, "O136": -1.22, "sum over the ligands": -1.52}, "gap_eV": {"r²SCAN+rVV10": 1.48, "HSE06-D3(BJ)": 2.46}, "band_edges_from_the_vacuum_eV": {"r²SCAN+rVV10": {"highest_filled": -6.7, "lowest_empty": -5.22}, "HSE06-D3(BJ)": {"highest_filled": -7.43, "lowest_empty": -4.97}}, "dipole_e_Å": -0.19, "positions_Å": "O78 5.52 3.09 11.04; O89 3.30 4.05 12.42; In93 3.29 -0.32 12.73; In102 3.61 6.25 12.98; In105 1.70 2.86 13.02; In107 5.33 3.42 13.16; O109 6.99 2.18 13.49; O110 5.57 5.47 13.27; O116 10.23 8.09 14.34; O119 -0.15 2.00 13.99; H121 10.22 8.02 15.30; H122 -0.15 2.03 14.96; O123 4.70 3.85 15.32; C124 3.92 4.76 15.70; C125 3.81 4.98 17.23; F126 3.94 6.28 17.52; F127 4.73 4.31 17.91; F128 2.59 4.59 17.65; O129 3.17 5.50 15.02; O130 3.95 1.59 13.90; C131 3.36 1.78 15.02; C132 3.99 1.11 16.26; F133 3.58 1.69 17.38; F134 5.32 1.15 16.21; F135 3.61 -0.17 16.28; O136 2.29 2.39 15.14"}, {"state": "CF₃COOH", "formula": "C₂HO₂F₃", "bonded_neighbours_Å": {"H1": "O2 0.97"}, "bader_charges_e": {"H1": 0.61, "O8": -1.18}}]}, "run_times": ["r²SCAN+rVV10 relaxation in our DFT code, with the learned potential PET-MAD choosing the steps, 10 runs (120 to 136 atoms): 43 to 223 s each on 16 vCPUs (AMD EPYC, AMD EPYC 9755, Intel Xeon, Intel Xeon Platinum 8124M).", "r²SCAN+rVV10 single point in our DFT code, with a search for lower electronic states, 10 runs (120 to 136 atoms): 70 to 237 s each on 16 vCPUs (AMD EPYC, AMD EPYC 9755, Intel Xeon).", "search for low forms with the learned potential PET-MAD and D3(BJ), 5 runs (122 to 136 atoms): 1,758 to 3,734 s each on 16 vCPUs (AMD EPYC).", "search for low forms with the learned potential PET-MAD and D3(BJ), 2 runs (120 to 122 atoms): 1,525 to 2,192 s each on 32 vCPUs (AMD EPYC).", "rev-vdW-DF2 single point in our DFT code, with a search for lower electronic states, 3 runs (120 to 136 atoms): 56 to 148 s each on 16 vCPUs (AMD EPYC, AMD EPYC 9755).", "RPBE single point in our DFT code, with a search for lower electronic states, 3 runs (120 to 136 atoms): 35 to 140 s each on 16 vCPUs (AMD EPYC, AMD EPYC 9755, Intel Xeon).", "HSE06-D3(BJ) single point in our DFT code, with a search for lower electronic states, 2 runs (120 to 136 atoms): 15 to 19 s each on one H100.", "ωB97M-V single point in our DFT code, with a search for lower electronic states, 2 runs (120 to 128 atoms): 31 to 37 s each on one H200.", "HSE06-D3(BJ) single point in our DFT code, with a search for lower electronic states (128 atoms): 17 s on one H200.", "ωB97M-V single point in our DFT code, with a search for lower electronic states (136 atoms): 41 s on one H100.", "search for a molecule's low forms with the learned potential OrbMol-v2 (8 atoms): 22 s on 8 vCPUs (AMD EPYC).", "r²SCAN+rVV10 relaxation of a molecule in our DFT code, with the learned potential OrbMol-v2 choosing the steps (8 atoms): 20 s on 16 vCPUs (AMD EPYC).", "r²SCAN+rVV10 single point of a molecule in our DFT code, with a search for lower electronic states (8 atoms): 38 s on 8 vCPUs (AMD EPYC).", "rev-vdW-DF2 single point of a molecule in our DFT code, with a search for lower electronic states (8 atoms): 27 s on 8 vCPUs (AMD EPYC).", "RPBE single point of a molecule in our DFT code, with a search for lower electronic states (8 atoms): 14 s on 8 vCPUs (AMD EPYC).", "HSE06-D3(BJ) single point of a molecule in our DFT code, with a search for lower electronic states (8 atoms): 15 s on one H200.", "ωB97M-V single point of a molecule in our DFT code, with a search for lower electronic states (8 atoms): 19 s on one H200."]}